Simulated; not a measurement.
{"formula": "Fe3Rh12Pt", "space_group": "P4/mmm", "property": "orbital make-up of the electronic states", "method": {"name": "r²SCAN, with Löwdin's projections of the states", "program": "our DFT code", "known_error": "In our tests on 61 crystals, our DFT code and VASP agreed within 0.05 eV on a centre and 1 point on a share nine times in ten, but another choice of orbitals often changes a share by 10 to 60% of itself, and typically moves a centre by 0.1 eV, or by 0.3 for an early metal's d and 0.7 for a metal's p."}, "notes": ["Our DFT code projects the states on free atoms' orbitals, made orthogonal by Löwdin's method, and our own script averages over energy, so counts and shares are approximate.", "A shell's centre is the mean energy of the middle 80% of its filled states, over all its element's atoms, and its marks are the means around their 10% and 90% points. Its count includes its share of the bonds, so a formally empty shell has one too.", "Energies are from the Fermi level, and states are counted down to −12 eV. A shell may have gaps between its marks, so its centre is a mean and needn't be a level. Weight in a distant band can pull a mark far out, and the centre too.", "Densities of states are of both spins, and are converged to about 5%, except beside narrow peaks and in dips. Those at the Fermi level are averaged over about 0.1 eV, so beside a steep edge they take in its tail.", "The rest of the states lies in shells that aren't named, such as most elements' outer s, or in no orbital, as between the atoms. Most metals' empty p shells aren't projected on, so their neighbours' counts and shares take in part of that weight.", "These states are calculated without spin–orbit coupling, which would split Pt 5d.", "The remaining notes are on the crystal's structure and ground state.", "r²SCAN puts the magnetic metals Cr, Fe and Co too low in energy beside many of their compounds, so one that has been made can seem unstable, most of all where that element is among its competing phases.", "r²SCAN can give a metal moments that are too large, or that the real one lacks, and can choose the wrong order."], "caution": "The crystal's structure or ground state is in some doubt; see the notes after the results.", "values": {"filled_shells": {"Fe 3d": {"electrons_per_atom": 6.4, "centre_eV": -3.67, "lower_mark_eV": -5.4, "upper_mark_eV": -1.1}, "Rh 4d": {"electrons_per_atom": 8.2, "centre_eV": -2.89, "lower_mark_eV": -5.4, "upper_mark_eV": -0.6}, "Pt 5d": {"electrons_per_atom": 8.8, "centre_eV": -3.96, "lower_mark_eV": -5.9, "upper_mark_eV": -1.0}}, "states_at_the_fermi_level_per_eV_per_atom": 1.01, "mean_states_per_eV_per_atom_in_ranges_from_the_fermi_level": {"−1.5 to 0 eV": 1.35, "−0.3 to 0 eV": 1.15, "0 to 0.3 eV": 0.98, "0 to 1.5 eV": 1.08}, "shares_at_the_fermi_level_percent": {"Rh 4d": 76, "Pt 5d": 8, "Fe 3d": 8, "the rest": 8}, "states_at_the_fermi_level_per_eV_per_atom_of_its_element": {"Fe 3d": 0.44, "Rh 4d": 1.02, "Pt 5d": 1.33}}, "structure": {"cell": {"a": 3.796, "c": 15.137}, "sites": [["Fe", "1a", 0, 0, 0], ["Fe", "2g", 0, 0, 0.2479], ["Rh", "1c", 0.5, 0.5, 0], ["Rh", "1d", 0.5, 0.5, 0.5], ["Rh", "2h", 0.5, 0.5, 0.247], ["Rh", "4i", 0, 0.5, 0.1238], ["Rh", "4i", 0, 0.5, 0.3711], ["Pt", "1b", 0, 0, 0.5]], "relaxed_in": "r²SCAN", "starting_structure": "a calculated one from the Alexandria database"}, "ground_state": {"method": "r²SCAN", "program": "our DFT code", "energy_above_hull_meV_per_atom": 34, "magnetic_order": "antiferromagnetic", "kind_of_order_is_decided_in_this_method": false}, "notes_on_the_results": {"notes": ["Within 1.5 eV of the Fermi level the density of states, per eV and atom and averaged over about 0.1 eV, is highest (1.54) at −1.05 eV. Within 1.5 eV of the Fermi level it is lowest (0.79) at the upper end of that range.", "The remaining notes are on the crystal's structure and ground state.", "The magnetic order is undecided, since the lowest states are too close to rank with confidence."]}, "run_times": {"this_property": ["Our DFT code, r²SCAN single point with density of states (32 atoms, 243 k-points, 867-point k-mesh for the density of states, spin-polarised): 10 min on 16 vCPUs (Intel Xeon)."]}}